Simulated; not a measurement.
{"formula": "Tl3Sr2US6", "space_group": "C2/m", "property": "magnetic ground state among collinear orders", "method": {"name": "r²SCAN+rVV10", "program": "dft", "known_error": "On compounds of Ce, Yb and the actinides in our tests, it told rightly whether a magnet has a net moment or is an antiferromagnet in 29 of 41, and gave moments to 30 of 43 that have no magnetic order. Its competing phases and elements may have used any of our builds. Put on one zero, their energies agreed within 0.13 meV per atom in nine of ten, but about one magnetic run in fifty ended in another state."}, "notes": ["The moments are spins alone, and a site's is that within a sphere whose radius is about 0.4 of its atom's shortest bond.", "A label such as S1 counts that element's sites, in the structure's order.", "The values with spin–orbit coupling rest on a further run, with no atom moved and the spins started along c. All the others leave it out. A small change in an actinide's spin doesn't show that the coupling matters little.", "A partly filled 5f shell has several states in r²SCAN, and a calculation can end in one that is up to 0.1 eV per atom above the lowest, with another gap and another ranking of the magnetic orders.", "The moments on uranium are the spins alone, without the orbital moment, which opposes the spin and is usually as large or larger. The real moments on uranium, and their order, may be quite different, or they may vanish.", "r²SCAN puts the filled 5f levels of uranium too high and the empty ones too low, so the real gap may be much wider than r²SCAN's.", "With spin–orbit coupling a gap in r²SCAN+rVV10 is usually too narrow, so it needn't be nearer the real one than the gap without."], "caution": "Some of these results are doubtful; see the notes after them.", "values": {"magnetic_order": "antiferromagnetic", "kind_of_order_is_decided_in_this_method": true, "net_moment_μB_per_formula_unit": 0.0, "site_moments_μB": {"U": [1.22, -1.22], "S1": [0.04, -0.04], "S2": [0.05, -0.05]}, "with_spin_orbit": {"sizes_of_spin_moments_μB": {"U": 1.11}}, "without_it_on_the_same_k_points": {"sizes_of_spin_moments_μB": {"U": 1.22}}, "list_of_orders": [{"order": "the ground state's order (spins opposed in none of the U–U pairs at 7.25 Å and all at 7.68 Å)", "energy_meV_per_magnetic_atom": -3.0}, {"order": "spins opposed in all of the U–U pairs at 7.25 Å and all at 7.68 Å", "energy_meV_per_magnetic_atom": -1.7}, {"order": "spins opposed in half of the U–U pairs at 7.25 Å and none at 7.68 Å", "energy_meV_per_magnetic_atom": -1.3}, {"order": "spins opposed in all of the U–U pairs at 7.25 Å and none at 7.68 Å", "energy_meV_per_magnetic_atom": -0.5}, {"order": "parallel spins", "energy_meV_per_magnetic_atom": 0}]}, "structure": {"cell": {"a": 7.284, "b": 12.533, "c": 7.678, "beta": 107.97}, "sites": [["Tl", "2a", 0, 0, 0], ["Tl", "4g", 0, 0.331, 0], ["Sr", "4h", 0, 0.1659, 0.5], ["U", "2d", 0, 0.5, 0.5], ["S", "4i", 0.2738, 0, 0.7157], ["S", "8j", 0.2168, 0.3516, 0.7041]], "relaxed_in": "r²SCAN+rVV10", "starting_structure": "a calculated one from the Alexandria database"}, "ground_state": {"method": "r²SCAN+rVV10", "program": "dft", "energy_above_hull_meV_per_atom": 0}, "notes_on_the_results": {"notes": ["By their coarse meshes of k-points, the list's energies can be several meV off.", "Spins are parallel out to 7.28 Å, and opposed in all of the U–U pairs at 7.68 Å and in all at 8.80 Å. The spins form alternating (001) layers, 7.3 Å apart. With its spins parallel, the net moment is 1.00 μB per formula unit, which counts the spin outside the spheres too.", "This is the lowest state found from seven collinear starts. The list's distances and energies, per U, are from rougher runs with fewer k-points, on the structure relaxed from parallel spins. With the full k-points, and relaxed only where that promised a gain, this state lies 2.4 meV per U below parallel spins. Relaxing this order promised next to no gain, so its structure is the one to which the parallel start relaxed. The list leaves out further states, from −0.5 up."]}}